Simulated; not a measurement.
{"formula": "Rb4CdBr6", "space_group": "R-3c", "property": "surface energy and band edges", "of": {"face": "(0 1 -1 2)", "terminations": ["Br, with 2 Rb at 1.77 Å beneath it as cut", "Br, with Rb at 1.56 Å beneath it as cut"]}, "method": {"name": "r²SCAN+rVV10 on a slab, with HSE06 for the band edges that are marked so", "program": "dft", "known_error": "In our tests on ten faces, ionisation energies were on average 0.4 eV off in HSE06 and 0.8 in r²SCAN, and up to 1.1 and 1.7 too low (MgO), and seven faces' affinities 0.3 and 0.4 eV off on average, and up to 0.9 and 1.2; the surface energy is untested."}, "notes": ["The band edges are the crystal's own, and leave out the face's states in the gap, which either side may hold.", "The cut isn't flat, but goes round some atoms.", "The cut breaks 13.5 Rb–Br (3.34 to 3.59 Å) and 1.7 Cd–Br (2.81 Å) bonds per nm², for the two new faces together.", "The slab's two sides differ, so its energy and stress are their means, and any pair of numbers is in the order of the terminations.", "The slab is bare and stoichiometric. A learned potential (PET-OMat) chose its cut and starting positions, from which r²SCAN+rVV10 relaxed it, with its middle held. A reconstruction may have been missed.", "The remaining notes are on the crystal's structure and ground state.", "The gap of a halide in r²SCAN+rVV10 is typically 25 to 35% too narrow, by our tests."], "structure": {"cell": {"a": 12.919, "c": 16.189}, "sites": [["Rb", "6a", 0, 0, 0.25], ["Rb", "18e", 0.3773, 0, 0.25], ["Cd", "6b", 0, 0, 0], ["Br", "36f", 0.0304, 0.1908, 0.4]], "relaxed_in": "r²SCAN+rVV10", "starting_structure": "a measured one from the Crystallography Open Database", "slab": {"atoms": 66, "thickness_A": 19.7, "surface_cell": {"a": 9.21, "b": 12.92, "gamma": 90.0}}}, "values": {"mean_surface_energy_J_per_m2": 0.29, "ionisation_energy_eV": [6.84, 7.32], "electron_affinity_eV": [2.99, 3.47], "ionisation_energy_hse06_eV": [7.27, 7.74], "electron_affinity_hse06_eV": [2.77, 3.25], "filled_surface_states_above_valence_top_eV": 0.71, "mean_tensile_surface_stress_averaged_over_directions_N_per_m": 0.1, "outer_atoms_move_out_from_slab_middle_A": [{"Br": -0.38}, {"Br": -0.12}]}, "ground_state": {"method": "r²SCAN+rVV10", "program": "dft", "energy_above_hull_meV_per_atom": 0, "magnetic_order": "none"}, "notes_on_the_results": {"notes": ["Another cut of this face gives 0.3 J/m², as the mean of its two sides.", "Another cut of this face gives 0.3 J/m²."]}, "run_times": {"this_property": ["The learned potential PET-OMat, first guess at the structure, which DFT may not use (22 atoms): 8 s on 4 vCPUs (AMD EPYC).", "The learned potential PET-OMat, screening and relaxations of candidate slabs, 4 runs: from 86 s (at most 128 atoms, 1 face) to 12 min (at most 128 atoms, 13 faces) on 16 vCPUs, summing to 18 min.", "r²SCAN+rVV10 relaxation in a fixed cell, 14 runs (cell with vacuum): from 32 s (44 atoms, 4 k-points, 5 steps) to 2.1 min (132 atoms, 2 k-points, 6 steps) on 16 vCPUs (AMD EPYC), summing to 14 min.", "r²SCAN+rVV10 single point, 26 runs: from 12 s (44 atoms, 2 k-points, cell with vacuum) to 2.3 min (132 atoms, 6 k-points, cell with vacuum) on 16 vCPUs (AMD EPYC), summing to 18 min.", "r²SCAN+rVV10 single point, 3 runs (22 atoms): from 18 s (3×3×3 k-mesh) to 33 s (24 k-points) on 4 vCPUs (AMD EPYC), summing to 78 s.", "r²SCAN+rVV10 single point with band energies, 7 runs (cell with vacuum): from 68 s (66 atoms, 6 k-points, bands at 14 k-points) to 4.5 min (132 atoms, 6 k-points, bands at 10 k-points) on 16 vCPUs (AMD EPYC), summing to 15 min.", "r²SCAN+rVV10 single point with band energies, 2 runs (22 atoms, bands at 1 k-point): 15 s (2×2×2 k-mesh) and 18 s (3×3×3 k-mesh) on 4 vCPUs (AMD EPYC).", "HSE06 single point (22 atoms, 2×2×2 k-mesh): 16 s on 16 vCPUs (AMD EPYC).", "HSE06 single point, 7 runs (cell with vacuum): from 42 s (44 atoms, 2 k-points) to 3.7 min (88 atoms, 2 k-points) on 16 vCPUs (AMD EPYC), summing to 11 min.", "Together these used 20 vCPU-hours.", "These runs were for 7 cuts of its faces together."]}}